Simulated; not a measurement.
{"formula": "CuMg2(PO4)2", "space_group": "P-1", "property": "effective masses", "method": {"name": "r²SCAN without spin–orbit coupling or phonons, as the bare bands' conductivity masses, averaged over each edge's carriers at 300 K", "program": "The DFT code and BoltzTraP2 26.3.1", "known_error": "We have no test on magnets or on bands as narrow as its electrons' and holes', whose masses depend strongly on the functional, and whose real carriers often hop as small polarons."}, "notes": ["A carrier's mass is the harmonic mean over directions.", "The distance to the next band is the least at one k-point, among the states within 0.1 eV of the edge.", "A density-of-states mass is that of one band with both spins which would hold as many carriers.", "The moments are held in their order, which a real crystal may have lost at 300 K. Another order, even of nearly the same energy, can halve or double a heavy mass.", "Values are capped at 50 mₑ. A heavier mass is only rough, and the interpolation's noise can make it far too light.", "Coordinates of k are in the reciprocal axes of the conventional cell.", "The remaining notes are on the crystal's structure and ground state.", "r²SCAN can choose the wrong magnetic order, or give one to a crystal that really has none."], "caution": "Some of these results are doubtful; see the notes after them.", "structure": {"cell": {"a": 4.836, "b": 5.248, "c": 6.42, "alpha": 71.35, "beta": 86.95, "gamma": 68.59}, "sites": [["Cu", "1a", 0, 0, 0], ["Mg", "2i", 0.2849, 0.2459, 0.3082], ["P", "2i", 0.3604, 0.3538, 0.7745], ["O", "2i", 0.1491, 0.6606, 0.6621], ["O", "2i", 0.2377, 0.2232, -0.0041], ["O", "2i", 0.3312, 0.6402, 0.1724], ["O", "2i", 0.399, 0.1586, 0.6316]], "relaxed_in": "r²SCAN", "starting_structure": "a calculated one from the Open Quantum Materials Database"}, "values": {"electron_mass_mₑ": 28, "electron_masses_by_direction_mₑ": {"at 8° from [110]": 15, "at 15° from [1−10]": 31, "at 7° from the normal to the ab plane": "over 50"}, "electron_density_of_states_mass_mₑ": 15, "effective_density_of_conduction_states_at_300_K_per_cm3": 1.4e+21, "conduction_bottom_at": "near k = (0.26, 0.52, −0.3)", "distance_to_the_next_conduction_band_of_its_spin_eV": 3.38, "distance_to_the_conduction_bottom_of_the_other_spin_eV": 3.22, "hole_mass_mₑ": 6.8, "hole_masses_by_direction_mₑ": {"at 13° from a": 3.6, "at 17° from the normal to the ac plane": 9.0, "at 15° from c": 20}, "hole_density_of_states_mass_mₑ": 6.4, "effective_density_of_valence_states_at_300_K_per_cm3": 4e+20, "valence_top_at": "zone-boundary point k = (0.5, 0, −0.5)", "distance_to_the_next_valence_band_of_its_spin_eV": 0.31, "distance_to_the_valence_top_of_the_other_spin_eV": 0.26}, "ground_state": {"method": "r²SCAN", "program": "dft", "energy_above_hull_meV_per_atom": 0, "magnetic_order": "ferromagnetic", "kind_of_order_is_decided_in_this_method": false}, "notes_on_the_results": {"notes": ["Electrons, whose edge lies at a point near k = (0.26, 0.52, −0.3): 14.7 mₑ at 8° from [110], 31.4 at 15° from [1−10] and 130 at 7° from the normal to the ab plane, with a harmonic mean of 27.9. Their density-of-states mass, that of one band with both spins which would hold as many carriers as all their valleys do, is 14.5 mₑ. At the edge's own wavevector, the next band of its spin lies 5.68 eV higher. Among the states within 0.1 eV of the edge, that vertical distance falls to about 3.38 eV. The other spin's edge lies about 3.22 eV higher.", "HSE06 puts the conduction bottom at zone-boundary point k = (0.5, 0.5, 0.5), so the electrons' masses may differ from these.", "The gap of these bands, 1.88 eV, is well under HSE06's, 4.19, but HSE06 can overstate the gaps of such compounds, so either may be the nearer.", "The remaining notes are on the crystal's structure and ground state.", "The magnetic order is undecided, since the lowest states are too close to rank with confidence.", "The gap depends on the order: in r²SCAN and on the same k-points, another state, with opposed spins and no net moment, has a gap that is 0.07 eV wider.", "Without a U, the gap in r²SCAN of a compound with moments on an open d shell can be several times too narrow."]}, "run_times": {"this_property": ["r²SCAN single point with band energies, 5 runs (13 atoms, 320 k-points, spin-polarised): from 15 s (bands at 1 k-point) to 28 s (bands at 306 k-points) on 16 vCPUs (AMD EPYC), summing to 2.0 min.", "BoltzTraP2, band interpolation and Boltzmann transport (13 atoms, 5 bands, 460 irreducible k-points): 6 s on 4 vCPUs (AMD EPYC).", "Together these used 33 vCPU-minutes."]}}